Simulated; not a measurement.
{"formula": "ZrTiSe4", "space_group": "P2/m", "property": "optical response and colour of a metal", "method": {"name": "r²SCAN+rVV10", "program": "dft", "known_error": "In our tests on 21 metals, its reflectance near 633 nm missed the measured one by 4 percentage points in the median, but by 19 to 28 in copper, TiN and AuAl₂, and in an earlier test by 38 in VN."}, "notes": ["The spectrum is that of independent particles, without local fields or spin–orbit coupling. The free electrons' damping isn't calculated, but taken as 0.1 eV. The transitions between bands are smeared by 0.1 eV, and their lifetimes, which would smooth peaks and dips, are left out.", "A reflectance is a flat surface's at normal incidence, and the colour is that of its mirror reflection in daylight. They and ε are means over polarisations. The film is free-standing and has that mean ε, and the sunlight is AM1.5G. The sphere is far smaller than the wavelength, and a value for a range is a mean over photon energy. The dip is the lowest clear local minimum from 390 to 750 nm, and its place is only rough.", "Local fields would change ε most for light polarised perpendicular to its layers."], "caution": "Some of these results are doubtful; see the notes after them.", "values": {"unscreened_plasma_energy_of_free_electrons_eV": null, "polarisation_of_plasmon_and_onset": "none, as they are those of the mean ε", "lowest_plasmon_eV": null, "interband_onset_eV": null, "reflectance_percent": {"450 nm": 26, "550 nm": 39, "633 nm": 47, "650 nm": 47}, "permittivity_at_633_nm": {"ε1": 0.92, "ε2": 17}, "dip_in_reflectance": {"wavelength_nm": 430, "reflectance_percent": 25}, "interband_ε2": {"0.5 eV": 1.1, "0.75 eV": 4.9, "1 eV": 8.8, "1.25 eV": 11, "1.5 eV": 18, "2 eV": 15, "3 eV": 4.8, "5 eV": 9.6}, "colour_CIELAB": {"L*": 69, "a*": 4, "b*": 17, "C*": 18}, "sunlight_absorbed_by_an_opaque_piece_percent": 59, "daylight_through_a_10_nm_film_percent": 44, "width_of_hyperbolic_range_eV": 0.0, "absorption_of_a_small_sphere_in_water_um2_per_um3": {"400 to 700 nm": 15, "700 to 1350 nm": 3.4}, "mean_interband_ε2_from_800_to_2500_nm": 8.9}, "structure": {"cell": {"a": 6.37, "b": 3.675, "c": 6.113, "beta": 90.06}, "sites": [["Zr", "1a", 0, 0, 0], ["Ti", "1e", 0.5, 0.5, 0], ["Se", "2m", 0.3455, 0, 0.248], ["Se", "2n", 0.1787, 0.5, 0.7436]], "relaxed_in": "r²SCAN+rVV10", "starting_structure": "a calculated one from the Materials Project"}, "ground_state": {"method": "r²SCAN+rVV10", "program": "dft", "energy_above_hull_meV_per_atom": 20, "magnetic_order": "none"}, "notes_on_the_results": {"notes": ["In this method it is a semimetal, whose few free carriers depend on how the Fermi level is smeared. Their plasma energy comes out under 0.1 eV, which is too rough to count as a value, and the plasmon gets none either.", "Up to 8 eV, the mean ε₂ of the transitions between bands has local peaks of 20 at 1.7 eV, 9.6 at 3.6 eV and 9.8 at 4.9 eV. It is already over 1 at 0.3 eV, the lowest energy that is looked at, so no onset is given.", "At 633 nm, by axis, ε is −2.6 + 21i along a, −0.86 + 23i along b and 6.2 + 6.1i along c. Depending on the polarisation, the reflectance runs from 28 to 57%, a contrast of 29 points.", "Between 0.5 and 5 eV, a small sphere of it in water absorbs with its most prominent peak at 2.40 eV, where its cross-section for each volume is 21 μm² per μm³ and ε is 0.66 + 6.8i for the polarisation that absorbs most. By 5 eV that cross-section has risen further, to 44. The sphere's plasmon needs ε₁ near −3.5 and a small ε₂.", "From 5.15 eV to 7.53 eV, ε₁ is negative for one polarisation and positive for another, and that is the widest of several such stretches. But to count as hyperbolic it has to be larger in size than ε₂ in both, and no such range is 0.05 eV wide. Within that stretch it comes nearest at 7.17 eV, where ε is −0.60 + 2.9i at 7° from a and 0.87 + 4.3i nearly perpendicular to the ab plane.", "The remaining notes are on the crystal's structure and ground state.", "The ground state's bands, in r²SCAN+rVV10, touch or overlap only slightly, and that functional can close a real gap."]}, "run_times": {"this_property": ["r²SCAN+rVV10 single point with independent-particle optics (6 atoms, 400 k-points, 51 empty bands): 22 min on 4 vCPUs (AMD EPYC)."]}}